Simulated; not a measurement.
{"formula": "K2NaInP2", "space_group": "Ibam", "property": "Seebeck coefficient against doping and temperature", "of": {"carriers": "electrons"}, "method": {"name": "Boltzmann equation at a constant relaxation time, on HSE06's bands with spin–orbit coupling, as our own script fitted them to its levels and r²SCAN's", "program": "The DFT code and BoltzTraP2 26.3.1", "known_error": "In our only tests with gaps over 1 eV in r²SCAN, on three oxides and TiCoSb, whose gaps reach 2.2 eV, it fell short of all 14 measured coefficients, typically by a third."}, "notes": ["BoltzTraP2 interpolated the bands from 140 k-points that symmetry leaves distinct, and misses further points near the edges by about 2 meV.", "Each mass is that of one parabolic band with as many electrons and the same conductivity or Seebeck coefficient.", "The values without an axis are for grains of all orientations side by side.", "While one sign of carrier conducts, the coefficient depends on how the relaxation time changes with energy, and not on its length. The second set of values has scattering in proportion to the density of states, which in doped crystals missed measurements by more, nearly always falling short, and sometimes had the wrong sign.", "Doping only moves the Fermi level in the static crystal's bands, which is crude at 10²¹ per cm³. Phonon drag and polarons are left out, and whether the crystal can be so doped or so heated isn't calculated.", "The remaining notes are on the crystal's structure and ground state.", "The gap in r²SCAN+rVV10 is typically 20 to 30% too narrow, by our tests."], "caution": "Some of these results are doubtful; see the notes after them.", "values": {"net_doping_per_cm3": [1e+18, 1e+19, 1e+20, 1e+21], "seebeck_coefficient_microvolt_per_K": {"300 K": [-282, -112, -37, null], "600 K": [-376, -192, -90, null], "900 K": [-458, -271, -152, null]}, "seebeck_coefficient_with_scattering_by_density_of_states_microvolt_per_K": {"300 K": [-234, -74, 5, null], "600 K": [-319, -137, -7, null], "900 K": [-378, -188, -37, null]}, "seebeck_coefficient_by_axis_microvolt_per_K": {"a": {"300 K": [-280, -112, -36, null], "600 K": [-376, -191, -90, null], "900 K": [-457, -270, -150, null]}, "b": {"300 K": [-283, -112, -37, null], "600 K": [-377, -193, -80, null], "900 K": [-451, -262, -127, null]}, "c": {"300 K": [-282, -112, -37, null], "600 K": [-376, -191, -100, null], "900 K": [-466, -280, -175, null]}}, "conductivity_over_relaxation_time_1e18_per_ohm_m_s": {"300 K": [0.14, 1.4, 11, null], "600 K": [0.13, 1.3, 9.7, null], "900 K": [0.11, 1.1, 7.9, null]}, "conductivity_over_relaxation_time_by_axis_1e18_per_ohm_m_s": {"a": {"300 K": [0.14, 1.3, 10, null], "600 K": [0.13, 1.2, 9.1, null], "900 K": [0.11, 1.0, 7.5, null]}, "b": {"300 K": [0.14, 1.3, 12, null], "600 K": [0.13, 1.2, 9.8, null], "900 K": [0.11, 1.0, 7.5, null]}, "c": {"300 K": [0.15, 1.4, 11, null], "600 K": [0.14, 1.3, 10, null], "900 K": [0.12, 1.1, 8.8, null]}}, "fermi_level_above_the_conduction_band_bottom_eV": {"300 K": [-0.02, 0.08, 0.34, null], "600 K": [-0.09, 0.05, 0.3, null], "900 K": [-0.2, -0.01, 0.23, null]}, "conductivity_mass_in_electron_masses": {"300 K": [0.2, 0.21, 0.25, null], "600 K": [0.21, 0.22, 0.29, null], "900 K": [0.25, 0.26, 0.36, null]}, "seebeck_mass_in_electron_masses": {"300 K": [0.19, 0.19, 0.27, null], "600 K": [0.2, 0.21, 0.34, null], "900 K": [0.25, 0.27, 0.45, null]}, "highest_power_factor_over_relaxation_time_1e10_W_per_m_K2_s": {"300 K": 7.6, "600 K": 28, "900 K": 49}, "doping_at_that_power_factor_per_cm3": {"300 K": 5e+20, "600 K": 7e+20, "900 K": 9e+20}, "seebeck_coefficient_at_that_power_factor_microvolt_per_K": {"300 K": -54, "600 K": -95, "900 K": -116}, "with_a_coefficient_of_at_least_100_microvolt_per_K": {"highest_power_factor_over_relaxation_time_1e10_W_per_m_K2_s": {"300 K": 1.7, "600 K": 6.1}, "doping_at_that_power_factor_per_cm3": {"300 K": 7e+18, "600 K": 5e+19}, "seebeck_coefficient_at_that_power_factor_microvolt_per_K": {"300 K": -138, "600 K": -101}}, "gap_of_these_bands_eV": 1.9}, "structure": {"cell": {"a": 6.591, "b": 14.84, "c": 6.591}, "sites": [["K", "8j", 0.2369, 0.1765, 0], ["Na", "4a", 0, 0, 0.25], ["In", "4b", 0.5, 0, 0.25], ["P", "8j", 0.2167, 0.4004, 0]], "relaxed_in": "r²SCAN+rVV10", "starting_structure": "a measured one from the Crystallography Open Database"}, "ground_state": {"method": "r²SCAN+rVV10", "program": "dft", "energy_above_hull_meV_per_atom": 0, "magnetic_order": "none"}, "notes_on_the_results": {"notes": ["The bands are r²SCAN's, corrected by a fit to HSE06's own levels at 36 k-points. Near the edges the fit misses a point that is left out of it by about 4 meV, on average.", "The bands have a gap of 1.90 eV, against a gap of 1.65 eV in r²SCAN with spin–orbit coupling.", "Within 0.3 eV of their bottom, the conduction bands have minima at Γ (one valley).", "A null Seebeck coefficient at one doping is where the Fermi level would lie over 0.5 eV beyond the gap, which wasn't calculated.", "The highest power factor is sought among the dopings of 10¹⁷ to 10²¹ per cm³ that give the coefficient the carriers' own sign, and leave the Fermi level within 0.5 eV of the gap. At 300, 600 and 900 K it is still rising at one of those limits. At 300 and 600 K its coefficient is under 100 μV/K in size, so the carriers' own conduction of heat would leave a poor thermoelectric."]}, "run_times": {"this_property": ["r²SCAN single point, 2 runs (12 atoms): 7 s (32 k-points) and 11 s (128 k-points) on 4 vCPUs (AMD EPYC).", "r²SCAN single point with band energies (12 atoms, 32 k-points, bands at 60 k-points): 9 s on 16 vCPUs (AMD EPYC).", "r²SCAN single point with band energies (12 atoms, 32 k-points, bands at 8 k-points): 8 s on 4 vCPUs (AMD EPYC).", "r²SCAN+SOC single point with band energies, 6 runs (12 atoms, 32 k-points): from 5 s (bands at 4 k-points) to 48 s (bands at 101 k-points) on 16 vCPUs, summing to 1.9 min.", "Gaussian-process model of a hybrid's correction to the bands, 3 runs: 1 s each on 4 vCPUs (AMD EPYC), summing to 3 s.", "HSE06+SOC single point with band energies, 2 runs (12 atoms, 16 k-points, light settings): 1.7 min (bands at 12 k-points) and 2.7 min (bands at 18 k-points) on 16 vCPUs (Intel Xeon).", "BoltzTraP2, band interpolation and Boltzmann transport (12 atoms, 10 bands, 140 irreducible k-points): 3 s on 4 vCPUs (AMD EPYC).", "BoltzTraP2, band interpolation and search for valleys (12 atoms, 10 bands, 140 irreducible k-points): 2 s on 4 vCPUs (AMD EPYC).", "Together these used 1.8 vCPU-hours."]}}